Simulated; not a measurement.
{"formula": "NaCuScTe3", "space_group": "P2_1/m", "property": "plasma frequency and Fermi velocity", "method": {"name": "r²SCAN+rVV10", "program": "The DFT code and BoltzTraP2 26.3.1", "known_error": "In our tests on 28 metals, its plasma frequencies missed the measured ones by 13% in the median and were mostly too high, most of all in the magnets Fe and FeSn, at 1.7 and 2.6 times the measured."}, "notes": ["BoltzTraP2 interpolated the bands from 475 irreducible k-points. The sums over the Fermi surface are at 300 K, without spin–orbit coupling. The plasma frequency is Drude's, unscreened. All electrons are taken to have one mean free path λ, which isn't calculated. Correlations that make electrons heavier are left out."], "values": {"plasma_frequency_eV": 2.59, "rms_fermi_velocity_1e5_m_per_s": 4.64, "resistivity_times_mean_free_path_1e-16_ohm_m2": 37.1, "lowest_plasma_frequency_eV": 0.44, "highest_plasma_frequency_eV": 3.45, "resistivity_times_mean_free_path_along_best_axis_1e-16_ohm_m2": 21.0, "resistivity_times_mean_free_path_along_worst_axis_1e-16_ohm_m2": 882}, "structure": {"cell": {"a": 8.824, "b": 3.999, "c": 9.8, "beta": 109.11}, "sites": [["Na", "2e", 0.2038, 0.25, 0.2452], ["Cu", "2e", 0.0777, 0.25, 0.5883], ["Sc", "2e", 0.6757, 0.25, 0.1563], ["Te", "2e", 0.0956, 0.25, 0.8583], ["Te", "2e", 0.5618, 0.25, 0.8394], ["Te", "2e", 0.7653, 0.25, 0.4716]], "relaxed_in": "r²SCAN+rVV10", "starting_structure": "a calculated one from the Alexandria database"}, "ground_state": {"method": "r²SCAN+rVV10", "program": "dft", "energy_above_hull_meV_per_atom": 46, "magnetic_order": "none"}, "notes_on_the_results": {"notes": ["The plasma frequency is 3.45 eV along b, 2.82 along [101] and 0.44 at 6° from [10−1], with a root mean square of 2.59. On their own k-mesh, these sums have 0.32 states per eV and atom at the Fermi level.", "The resistivity times λ is 21.0 × 10⁻¹⁶ Ω m² along b, 31.1 along [101] and 882 at 6° from [10−1], with a harmonic mean of 37.1."]}, "run_times": {"this_property": ["r²SCAN+rVV10 single point with band energies, 5 runs (12 atoms, 144 k-points): from 15 s (bands at 72 k-points) to 42 s (bands at 320 k-points) on 16 vCPUs (Intel Xeon), summing to 2.8 min.", "BoltzTraP2, band interpolation and Boltzmann transport, 3 runs (12 atoms): from 4 s (5 bands, 72 irreducible k-points) to 5 s (5 bands, 180 irreducible k-points) on 4 vCPUs (Intel Xeon), summing to 13 s.", "Together these used 45 vCPU-minutes."]}}